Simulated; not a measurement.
{"guest": "O", "face": "NiSi(010)", "about": "O on the face and between the atoms under it. That bears on whether it gathers at the face of a growing film of NiSi, or is buried in it. The face was cut from the crystal with a = 5.16, b = 3.36, c = 5.60 Å, with Ni and Si outermost.", "coverage": "1 O atom in the cell, or 1.7 on each nm²", "method": "Plane-wave PAW DFT in VASP 6.6.1, with its usual datasets at 450 eV. rev-vdW-DF2 made the structures, from the proposals of the learned potential PET-MAD. RPBE, BEEF-vdW and r²SCAN+rVV10 are single points on those, with all lengths scaled to each one's own lattice. The face is an ideal one, in a small cell with no other defect, and energies are electronic unless they say otherwise. The slab is Ni28Si28, 10.0 Å thick with its lowest 16 atoms held, in a cell of 0.58 nm² by 23.6 Å. Its k-mesh is 3×3 for structures and 5×5 for energies, which are extrapolated from a Gaussian smearing of 0.2 eV, and have a dipole correction. The slab's runs have no spin, and each state was tested for a magnet from one start in rev-vdW-DF2. Against rev-vdW-DF2's, lengths are +1.0% in RPBE, +0.5% in BEEF-vdW, -0.8% in r²SCAN+rVV10. A depth is measured from the surface that a ball of radius 4 Å traces as it rolls over the film's nuclei. An atom is on the face where that is negative, shallow down to 2.15 Å, and deep from there to 4.3 Å.", "search": "PET-MAD relaxed 224 starts of the atom, on the face and under it, and found 25 minima that leave the other atoms on their sites. DFT relaxed the lowest few of each zone, and also started in up to three shallow holes where PET-MAD has no minimum. A zone's state is the lowest that ended there. Any structure in which whole planes of the film had slid was set aside, even if lower, since these values are for the unfaulted film. PET-MAD then tried 96 bands between near minima, and 48 pushes of the atom. A top is the highest saddle that DFT converged on the lowest route that was found between two states, and was followed down on both sides. A route may begin at any site on the face whose depth is less than −0.8 Å, since moves along the face are taken to be easier. A lower state or route may exist, and a hop this near the face needn't have the bulk's barrier. Last, as a test, each buried state with a film atom over 0.6 Å off its clean site was shaken at random, by about 0.08 Å an atom, and relaxed again. One such shake can miss an unstable state.", "known_errors": ["Our check against measurements, mostly quoted ones, had only lone atoms in pure metals, with no halogen and only two on a lattice site. It added the interstitials' zero-point energies. For the deepest H's energy against the enthalpy of solution in the bulk, in 14 cases (H), rev-vdW-DF2 was off by a mean 0.11 eV (24% of their mean size), and by 21% in the changes between them, which met our mark. The first figure is 42% in RPBE, 52% in BEEF-vdW and 23% in r²SCAN+rVV10. For the face's state against the deepest, beside the enthalpy of segregation, in 15 cases (C, S, Si and H), rev-vdW-DF2 was off by a mean 0.29 eV (23% of their mean size), and by 56% in the changes between them, which missed our mark. The first figure is 25% in RPBE, 25% in BEEF-vdW and 30% in r²SCAN+rVV10. Those on a lattice site were off by 0.70 eV (50%) and 0.75 eV (79%), against measurements that we had marked beforehand as weak.", "For the barriers against measured ones, most of which are of diffusion in the bulk and were set beside the inner hop's, in 15 cases (C, H, N and O), rev-vdW-DF2 was off by a mean 0.24 eV (18% of their mean size), and by 34% in the changes between them, which missed our mark. The first figure is 17% in RPBE, 19% in BEEF-vdW and 19% in r²SCAN+rVV10.", "In random samples, the differences between a case's states and tops moved by a mean 0.01 eV (1% of their mean size) and at most 0.10 eV, in 174 cases, with two more k-points each way in rev-vdW-DF2. Lone atoms' formation energies then moved by a mean 0.01 eV (1% of their mean size) and at most 0.14 eV, in 171 cases. The Bader charges' grid wasn't tested.", "Our DFT code, a second code with its own datasets, differed on the energies between states and tops by a mean 0.02 eV (1% of their mean size) and at most 0.14 eV, in 122 cases, and in r²SCAN+rVV10 by a mean 0.02 eV (1% of their mean size) and at most 0.15 eV, in 122 cases. It didn't repeat the formation energies.", "On lattice sites, a larger slab moved those differences in rev-vdW-DF2 by a mean 0.11 eV (13% of their mean size) and at most 0.53 eV, in 18 cases, and the formation energies by a mean 0.09 eV (5% of their mean size) and at most 0.59 eV, in 20 cases.", "Between the atoms, a larger slab moved those differences in rev-vdW-DF2 by a mean 0.08 eV (4% of their mean size) and at most 0.37 eV, in 9 cases, and the formation energies by a mean 0.05 eV (4% of their mean size) and at most 0.20 eV, in 9 cases.", "With three times the starts, on the same potential, 1 of 119 states and 1 of 15 tops were new or over 0.05 eV lower."], "states": {"on the face": {"formation_energy_eV": {"from": "H2O less H2, in the gas", "rev-vdW-DF2": -1.16, "RPBE": -0.83, "BEEF-vdW": -1.1, "r²SCAN+rVV10": -1.27, "range": "0.44 eV, 40% of their mean size", "signs": "agree"}, "in_rev-vdW-DF2": {"depth_Å": -1.23, "height_over_the_clean_face's_outermost_atoms_Å": 1.04, "nearest_neighbours_Å": {"Si": [1.72, 1.74]}, "bader_charge_e": -1.53, "largest_move_of_a_film_atom_Å": 0.34, "strain_energy_of_the_film_without_its_guests_on_the_structures_mesh_eV": 0.27, "wavenumbers_cm-1": "185 494 528", "it_and_its_neighbours_Å": "O 0.00 0.00 1.04; Si -1.41 -0.08 0.05; Si 1.42 0.25 0.07"}}, "shallow": {"formation_energy_eV": {"from": "H2O less H2, in the gas", "rev-vdW-DF2": 1.69, "RPBE": 2.14, "BEEF-vdW": 1.78, "r²SCAN+rVV10": 1.84, "range": "0.45 eV, 24% of their mean size", "signs": "agree"}, "energy_over_that_on_the_face_eV": {"rev-vdW-DF2": 2.85, "RPBE": 2.97, "BEEF-vdW": 2.88, "r²SCAN+rVV10": 3.11, "range": "0.26 eV, 9% of their mean size", "signs": "agree"}, "in_rev-vdW-DF2": {"depth_Å": 1.28, "height_over_the_clean_face's_outermost_atoms_Å": -1.73, "nearest_neighbours_Å": {"Si": [1.78, 1.82, 1.88], "Ni": [2.13]}, "bader_charge_e": -1.65, "largest_move_of_a_film_atom_Å": 1.19, "strain_energy_of_the_film_without_its_guests_on_the_structures_mesh_eV": 2.02, "wavenumbers_cm-1": "368 405 514", "it_and_its_neighbours_Å": "O 0.00 0.00 -1.73; Si -0.26 1.76 -1.62; Si -0.76 -0.63 -3.26; Si -0.78 -0.57 -0.11; Ni 1.92 -0.73 -1.17"}}, "deep": {"formation_energy_eV": {"from": "H2O less H2, in the gas", "rev-vdW-DF2": 2.13, "RPBE": 2.63, "BEEF-vdW": 2.34, "r²SCAN+rVV10": 2.2, "range": "0.50 eV, 22% of their mean size", "signs": "agree"}, "energy_over_that_on_the_face_eV": {"rev-vdW-DF2": 3.3, "RPBE": 3.47, "BEEF-vdW": 3.44, "r²SCAN+rVV10": 3.46, "range": "0.17 eV, 5% of their mean size", "signs": "agree"}, "in_rev-vdW-DF2": {"depth_Å": 2.86, "height_over_the_clean_face's_outermost_atoms_Å": -3.11, "nearest_neighbours_Å": {"Si": [1.71, 1.94], "Ni": [2.02, 2.11, 2.14]}, "bader_charge_e": -1.49, "largest_move_of_a_film_atom_Å": 0.6, "strain_energy_of_the_film_without_its_guests_on_the_structures_mesh_eV": 1.6, "wavenumbers_cm-1": "292 360 557", "it_and_its_neighbours_Å": "O 0.00 0.00 -3.11; Si 1.00 1.38 -3.18; Si 0.33 -1.91 -3.17; Ni -1.71 1.05 -3.30; Ni 0.16 -0.57 -1.08; Ni 0.10 -0.47 -5.19"}}}, "barriers": {"rates": "By transition-state theory for one atom, at kT/h over the highest in free energy of the top and the two states, with no tunnelling or count of equivalent paths. Only that atom vibrates, harmonically and as in rev-vdW-DF2, with modes under 50 cm⁻¹ raised to that. At a top it has the two modes across its own motion.", "°C": [200, 300, 400], "from the face to the shallow state": {"route": "PET-MAD's route has 12 saddles, of which DFT tried the highest 4. DFT tried the tops of 2 routes.", "inward": {"rev-vdW-DF2_zero_point_change_to_the_top_eV": -0.02, "rev-vdW-DF2_prefactor_at_300_°C_per_s": "5.5e+12", "log10_rate_constant_per_s": {"rev-vdW-DF2": [-24.0, -17.6, -13.0], "RPBE": [-24.8, -18.2, -13.6], "BEEF-vdW": [-24.4, -17.9, -13.3], "r²SCAN+rVV10": [-26.3, -19.5, -14.7], "range": [2.3, 1.9, 1.7]}}, "outward": {"no_single_barrier_or_rate": "In rev-vdW-DF2 on the structures' mesh, the route passes a minimum 0.38 eV under this state, at a depth of 1.2 Å, from which it has to climb 1.02 eV. That minimum would hold the atom, and the top's height wouldn't give the time that this way takes."}, "top_in_rev-vdW-DF2": {"height_over_the_clean_face's_outermost_atoms_Å": -1.86, "nearest_neighbours_Å": {"Si": [1.71, 1.72], "Ni": [1.95]}, "bader_charge_e": -1.56, "largest_move_of_a_film_atom_Å": 1.38, "strain_energy_of_the_film_without_its_guests_on_the_structures_mesh_eV": 2.91, "wavenumbers_cm-1": "315 595", "it_and_its_neighbours_Å": "O 0.00 0.00 -1.86; Si 1.70 0.17 -1.73; Si -0.42 -0.62 -3.41; Ni -1.04 0.99 -0.54"}, "minima_on_its_two_sides_in_rev-vdW-DF2": {"outer": {"is": "shallow", "depth_Å": 1.1, "eV_against_the_top_on_the_structures_mesh": -0.5}, "inner": {"is": "shallow", "depth_Å": 1.68, "eV_against_the_top_on_the_structures_mesh": -0.02}}}, "from the shallow state to the deep state": {"route": "PET-MAD's route has 3 saddles, of which DFT tried the highest 3. DFT tried the tops of 3 routes.", "inward": {"barrier_eV": {"rev-vdW-DF2": 0.67, "RPBE": 0.6, "BEEF-vdW": 0.66, "r²SCAN+rVV10": 0.59, "range": "0.08 eV, 13% of their mean size"}, "rev-vdW-DF2_zero_point_change_to_the_top_eV": -0.02, "rev-vdW-DF2_prefactor_at_300_°C_per_s": "7.0e+12", "log10_rate_constant_per_s": {"rev-vdW-DF2": [5.9, 7.1, 8.0], "RPBE": [6.7, 7.8, 8.6], "BEEF-vdW": [6.0, 7.3, 8.1], "r²SCAN+rVV10": [6.7, 7.8, 8.6], "range": [0.8, 0.7, 0.6]}}, "outward": {"barrier_eV": {"rev-vdW-DF2": 0.22, "RPBE": 0.1, "BEEF-vdW": 0.1, "r²SCAN+rVV10": 0.24, "range": "0.14 eV, 85% of their mean size"}, "rev-vdW-DF2_zero_point_change_to_the_top_eV": -0.02, "rev-vdW-DF2_prefactor_at_300_°C_per_s": "5.9e+12", "log10_rate_constant_per_s": {"rev-vdW-DF2": [10.5, 11.0, 11.2], "RPBE": [11.8, 12.0, 12.1], "BEEF-vdW": [11.8, 12.0, 12.2], "r²SCAN+rVV10": [10.4, 10.8, 11.1], "range": [1.4, 1.2, 1.1]}}, "top_in_rev-vdW-DF2": {"depth_Å": 2.86, "height_over_the_clean_face's_outermost_atoms_Å": -3.0, "nearest_neighbours_Å": {"Si": [1.72, 1.8], "Ni": [2.04]}, "bader_charge_e": -1.54, "largest_move_of_a_film_atom_Å": 1.6, "strain_energy_of_the_film_without_its_guests_on_the_structures_mesh_eV": 2.43, "wavenumbers_cm-1": "400 547", "it_and_its_neighbours_Å": "O 0.00 0.00 -3.00; Si 0.93 1.43 -3.15; Si 0.26 -1.77 -3.14; Ni -1.68 1.11 -3.27"}, "minima_on_its_two_sides_in_rev-vdW-DF2": {"outer": {"is": "with one of the film's atoms moved by over 1.5 Å", "depth_Å": 2.74, "eV_against_the_top_on_the_structures_mesh": -0.31}, "inner": {"is": "deep", "depth_Å": 2.91, "eV_against_the_top_on_the_structures_mesh": -0.14}}}}, "doubts": ["Some of these results are doubtful; see the notes after them."], "notes_on_the_results": {"doubts": ["The deep state isn't the lowest that was found. A structure with one of the film's atoms moved by over 1.5 Å lies 0.13 eV lower, in rev-vdW-DF2 on the structures' mesh, and such structures weren't sought for themselves.", "The top before the shallow state has a whole plane of the film shifted sideways by 0.3 Å, so its energy may depend on the slab's size.", "The top before the shallow state isn't on PET-MAD's lowest route, which gave none in DFT, so it may be too high. The search hadn't ended after 170 DFT calculations.", "The top before the shallow state is mainly a motion of other atoms than the one that goes in, so its prefactors are rough.", "The top before the deep state is mainly a motion of other atoms than the one that goes in, so its prefactors are rough."]}, "run_times": ["rev-vdW-DF2 single points on a crystal at several volumes in VASP (8 atoms): 1,259 s on 16 vCPUs (AMD EPYC).", "RPBE single points on a crystal at several volumes in VASP (8 atoms): 200 s on 16 vCPUs (AMD EPYC).", "BEEF-vdW single points on a crystal at several volumes in VASP (8 atoms): 592 s on 16 vCPUs (AMD EPYC).", "r²SCAN+rVV10 single points on a crystal at several volumes in VASP (8 atoms): 719 s on 16 vCPUs (AMD EPYC).", "a search with the learned potential PET-MAD, 6 runs (56 to 57 atoms): 17 to 6,467 s each on 16 vCPUs (AMD EPYC, Intel Xeon).", "rev-vdW-DF2 relaxation of a slab in VASP, with the learned potential PET-MAD choosing the steps, 23 runs (56 to 57 atoms): 269 to 2,280 s each on 16 vCPUs (AMD EPYC, Intel Xeon).", "rev-vdW-DF2 single point on a slab in VASP, with Bader's charges by critic2, 7 runs (56 to 57 atoms): 395 to 865 s each on 16 vCPUs (AMD EPYC, Intel Xeon).", "RPBE, BEEF-vdW and r²SCAN+rVV10 single points on a slab in VASP, 6 runs (56 to 57 atoms): 1,815 to 2,664 s each on 16 vCPUs (AMD EPYC, Intel Xeon).", "rev-vdW-DF2 test for spin in VASP (56 atoms): 1,442 s on 16 vCPUs (AMD EPYC).", "rev-vdW-DF2 test for spin, force constants of a guest, and single point without it in VASP, 5 runs (57 atoms): 1,698 to 6,069 s each on 16 vCPUs (AMD EPYC).", "rev-vdW-DF2 search for a saddle in VASP, with the learned potential PET-MAD choosing the steps, 13 runs (57 atoms): 683 to 2,000 s each on 16 vCPUs (AMD EPYC, Intel Xeon).", "rev-vdW-DF2 relaxations from a saddle's two sides in VASP, with the learned potential PET-MAD choosing the steps, 4 runs (57 atoms): 1,239 to 3,581 s each on 16 vCPUs (AMD EPYC).", "rev-vdW-DF2 band between two minima in VASP, with the learned potential PET-MAD choosing the steps, 4 runs (57 atoms): 4,050 to 9,815 s each on 32 vCPUs (AMD EPYC).", "rev-vdW-DF2 relaxation of a molecule, and its single points in four functionals, in VASP, 2 runs (2 to 3 atoms): 132 to 209 s each on 16 vCPUs (AMD EPYC)."]}